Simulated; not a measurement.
{"formula": "CsAl3(Se2O5)3(SeO3)2", "space_group": "P-62c", "property": "Bader charges", "method": {"name": "r²SCAN, with Bader's analysis of the density", "program": "our DFT code", "known_error": "In our tests on over 100 crystals, our DFT code's and VASP's mean charges of an element differed by 0.01 e in the median, and by about 0.3 e at most, in perchlorates, where our DFT code's match a calculation with all the electrons."}, "notes": ["Sites are numbered by element in the order of the structure's list, and are given only where an element's atoms differ by 0.05 e or more.", "A Bader charge is not an oxidation state: in a salt it's usually smaller, and in an alloy it also counts how the atoms share the space.", "Our own script averages the atoms' charges, and gives any maximum of the density on a bond between two like atoms of a non-metal or metalloid to those atoms.", "The remaining notes are on the crystal's structure and ground state.", "The gap in r²SCAN is typically 20 to 30% too narrow, by our tests."], "values": {"mean_charges_e": {"Cs": 0.93, "Al": 2.61, "Se": 2.1, "O": -1.22}, "charges_of_unlike_sites_e": {"Se1": 2.1, "Se2": 2.07, "Se3": 2.15, "O1": -1.03, "O2": -1.22, "O3": -1.25, "O4": -1.27}, "mean_basin_volumes_Å3": {"Cs": 38.2, "Al": 3.2, "Se": 14.6, "O": 15.2}}, "structure": {"cell": {"a": 10.485, "c": 10.375}, "sites": [["Cs", "2a", 0, 0, 0], ["Al", "6g", 0.4126, 0, 0], ["Se", "4f", "1/3", "2/3", 0.0269], ["Se", "6h", 0.1394, 0.3727, 0.25], ["Se", "6h", 0.4247, 0.3695, 0.25], ["O", "6h", 0.0314, 0.7738, 0.25], ["O", "12i", 0.0279, 0.2924, 0.1241], ["O", "12i", 0.0431, 0.5627, 0.1269], ["O", "12i", 0.1986, 0.5154, 0.5493]], "relaxed_in": "r²SCAN", "starting_structure": "a measured one from the Crystallography Open Database"}, "ground_state": {"method": "r²SCAN", "program": "our DFT code", "energy_above_hull_meV_per_atom": 0, "magnetic_order": "none"}, "notes_on_the_results": {"notes": ["The basins leave out 2% of the cell, where the density is under 0.001 electrons per bohr³."]}, "run_times": {"this_property": ["Our DFT code, r²SCAN single point with Bader charges (66 atoms, 4×4×4 k-mesh): 78 s on 16 vCPUs (Intel Xeon)."]}}